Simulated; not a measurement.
{"formula": "CdSnAs2", "space_group": "I-42d", "property": "point defect", "of": {"defect": "In on Cd's site"}, "method": {"name": "r²SCAN+rVV10 supercell at one k-point, searched from several starting structures in PBEsol, corrected for its size, and set against HSE06's band edges, with the energies of the states that are stable or nearly so from a larger supercell of 96 atoms", "program": "VASP 6.6.1, with our DFT code for the band edges and the permittivity, and pydefect 0.10.1 for the correction", "known_error": "Twenty donors' levels were 0.15 eV from measured ones on average, but the seven deeper than 0.1 eV were 0.4 off and the worst 1.4; formation energies were 0.5 eV off for Schottky and Frenkel pairs, nearly all in halides, and a like calculation of neutral oxygen vacancies was 0.8 eV off; those tests had no larger supercell and no host whose gap r²SCAN closes."}, "notes": ["The values leave out spin–orbit coupling."], "caution": "Some of these results are doubtful; see the notes after them.", "structure": {"cell": {"a": 6.116, "c": 11.964}, "sites": [["Cd", "4a", 0, 0, 0], ["Sn", "4b", 0, 0, 0.5], ["As", "8d", 0.2541, 0.25, 0.125]], "relaxed_in": "r²SCAN+rVV10", "starting_structure": "a calculated one from the Materials Project"}, "values": {"host_band_gap_eV": 0.27, "stable_charges": [1, 0], "further_charges_may_be_stable": true, "transition_levels": [{"charges": "+1/0", "above_valence_band_eV": 0.27, "below_conduction_band_eV": 0.0, "kind": "shallow donor"}], "formation_energy_with_fermi_level_at_valence_band_top_eV": {"+1": -0.36, "0": -0.1}, "formation_energy_with_fermi_level_in_mid_gap_eV": -0.23, "growth_for_these_energies": {"favours_the_defect": "most", "chemical_potentials_from_elements_at_0_K_eV": {"In": -0.62, "Cd": -0.44}, "in_equilibrium_with": ["solid InAs from the Materials Project", "solid SnAs from the Materials Project"]}}, "ground_state": {"method": "r²SCAN+rVV10", "program": "our DFT code", "energy_above_hull_meV_per_atom": 0, "magnetic_order": "none"}, "notes_on_the_results": {"notes": ["Charges from +1 to −1 were calculated, in a supercell of 48 atoms whose images lie 11.4 Å apart. There, at one mean-value k-point, away from Γ, VASP relaxed seven defect structures with PBEsol, and then, with r²SCAN+rVV10, the best at each charge that the defect held. A relaxation stops, often at its first step in the second functional, once it is predicted to gain under 4 meV more in the first or 8 meV in the second, and that gain is counted. One that runs out of steps may have up to 50 meV left. The size correction (after Kumagai and Oba) uses a static permittivity of 15.5 to 17.0 by axis, from our DFT code's perturbation theory with r²SCAN. That functional gives this crystal next to no gap, so the permittivity is a rough one, from a coarse k-mesh that avoids the points of high symmetry.", "Aligned by the mean electrostatic potential, HSE06's valence-band top lies 0.14 eV below r²SCAN+rVV10's, and its conduction-band bottom 0.11 eV above r²SCAN+rVV10's, whose gap is 0.02 eV with the supercell's settings. Since its bands meet or nearly do, r²SCAN+rVV10's edges needn't be the same states as HSE06's, so whatever rests on them is rough. Unless it is said below, a deep level stays put while those edges move, so its depth changes by that edge's shift.", "With r²SCAN+rVV10, VASP also relaxed the states that are stable or nearly so in a larger supercell, of 96 atoms whose images lie 14.3 Å apart, and corrected them likewise. That changed their energies by 0.00 eV at +1. The results include those changes, while the structures and any other state's energy are the first cell's. Counting from the valence-band top, the first cell alone gave (+1/0) shallow, under 0.01 eV from the conduction-band bottom by a hydrogen-like model.", "The level (+1/0) is shallow: no deeper state of its electron was found by a search that began in PBEsol, and a hydrogen-like model with a calculated band mass of 0.051 free-electron masses binds it by under 0.01 eV.", "At a charge of +1, it has 4 As at 2.65 Å, where Cd had 4 As at 2.64 Å.", "At a charge of −1 the extra electrons spread widely from each of the search's usual starting structures that settled in PBEsol, whose conduction band lies too low. So two distorted starting structures were relaxed again at a k-point where that band lies 0.37 eV higher. None gave a settled structure with those electrons localised in the gap. A DX centre isn't ruled out.", "When neutral it costs about nothing, so it mixes freely with the host.", "With so narrow a gap in r²SCAN the bands are far from parabolic, so the band mass is rough, and so is a shallow level's depth. Only the nearest neighbours are listed, so longer bonds may be left out.", "The remaining notes are on the crystal's structure and ground state.", "The ground state's bands, in r²SCAN+rVV10, touch or overlap only slightly, and that functional can close a real gap."]}, "run_times": {"this_property": ["Our DFT code, r²SCAN single point, 2 runs (8 atoms): 5 s (75 k-points) and 12 s (432 k-points) on 4 vCPUs (AMD EPYC).", "Our DFT code, r²SCAN single point with band energies, 2 runs (8 atoms, 200 k-points): 11 s (bands at 112 k-points) and 23 s (bands at 301 k-points) on 16 vCPUs (Intel Xeon).", "Our DFT code, r²SCAN single point with band energies, 3 runs (8 atoms): from 7 s (75 k-points, bands at 4 k-points) to 15 s (200 k-points, bands at 15 k-points) on 4 vCPUs (AMD EPYC), summing to 31 s.", "Our DFT code, HSE06 single point (8 atoms, 75 k-points): 20 s on 16 vCPUs (AMD EPYC).", "Our DFT code, HSE06 single point with band energies, 3 runs (8 atoms, 75 k-points, bands at 3 k-points): 41 to 86 s each on 16 vCPUs, summing to 3.5 min.", "Our DFT code, r²SCAN DFPT permittivity and Born charges with their ground state (8 atoms, 32 k-points): 4.8 min on 4 vCPUs (AMD EPYC).", "Our DFT code, r²SCAN DFPT Γ-point phonons with their ground state (8 atoms, 32 k-points): 13 min on 4 vCPUs (AMD EPYC).", "pydefect, finite-size charge corrections, 7 runs: 2 to 3 s each on 4 vCPUs (AMD EPYC), summing to 15 s.", "Its runs, timed or not, include those on the perfect crystal, and any on an element, but not those behind its hull of competing phases."]}}